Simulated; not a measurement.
{"formula": "LiAg3Cl6", "space_group": "Cmmm", "property": "electric field gradients and quadrupole couplings", "method": {"name": "r²SCAN", "program": "dft", "known_error": "In our tests on 74 crystals, 83 quadrupole couplings of various elements lay typically 10% from the measured ones, and within 25% four times in five, though small ones can be far off."}, "notes": ["The gradients are for atoms at rest. Vzz is the tensor's principal value of largest size. A coupling is the size of eQVzz/h, for the isotope's tabulated quadrupole moment Q (Stone, IAEA, INDC(NDS)-0833, 2021). A site's number counts its element's sites in the structure's order."], "caution": "Some of these results are doubtful; see the notes after them.", "values": {"sites": {"Li": {"Vzz_1e21_V_per_m2": 0.14, "asymmetry": 0.06, "isotope": "7Li", "quadrupole_coupling_size_MHz": 0.138, "highest_NQR_line_MHz": 0.069}, "Ag1": {"Vzz_1e21_V_per_m2": 5.72, "asymmetry": 0.03}, "Ag2": {"Vzz_1e21_V_per_m2": -2.37, "asymmetry": 0.85}, "Cl1": {"Vzz_1e21_V_per_m2": 9.04, "asymmetry": 0.61, "Vzz_axis": "along a", "isotope": "35Cl", "quadrupole_coupling_size_MHz": 17.9, "highest_NQR_line_MHz": 9.46}, "Cl2": {"Vzz_1e21_V_per_m2": 19.5, "asymmetry": 0.57, "Vzz_axis": "towards a neighbouring Ag", "isotope": "35Cl", "quadrupole_coupling_size_MHz": 38.5, "highest_NQR_line_MHz": 20.3}}}, "structure": {"cell": {"a": 9.329, "b": 13.047, "c": 3.953}, "sites": [["Li", "2a", 0, 0, 0], ["Ag", "2b", 0.5, 0, 0], ["Ag", "4f", 0.25, 0.25, 0.5], ["Cl", "4j", 0, 0.1433, 0.5], ["Cl", "8p", 0.1837, 0.3741, 0]], "relaxed_in": "r²SCAN", "starting_structure": "a calculated one from the Alexandria database"}, "ground_state": {"method": "r²SCAN", "program": "dft", "energy_above_hull_meV_per_atom": 71, "magnetic_order": "none"}, "notes_on_the_results": {"notes": ["By Löwdin's projections, Cl1's p orbital along the axis of Vzz holds 1.77 electrons, and the two across it 1.92 each on average; Cl2's p orbital along the axis of Vzz holds 1.63 electrons, and the two across it 1.93 each on average. These counts move charge from anions to cations, so they compare only between sites with like neighbours, and to about 0.03 electron. In our tests such counts followed large changes of a gradient, but not always those of about 10%.", "At Li, Ag1 and Ag2, a coarser mesh of k-points may change the gradient by up to a quarter, or by 0.04 × 10²¹ V/m² where it is small.", "Where the asymmetry is near 1, Vzz's sign and axis say little.", "The remaining notes are on the crystal's structure and ground state.", "By the formula's charges, there are holes on its Ag or its anions, which r²SCAN may spread too far. So the real crystal may have moments or a gap, as most other salts with such holes do in our calculations."]}, "run_times": {"this_property": ["r²SCAN single point with electric field gradients, 2 runs (10 atoms): 9 s (784 k-points) and 12 s (1,700 k-points) on 16 vCPUs (AMD EPYC).", "r²SCAN single point (10 atoms, 360 k-points): 22 s on 4 vCPUs (AMD EPYC).", "Together these used 7.1 vCPU-minutes."]}}